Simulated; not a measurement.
{"formula": "AgZn5", "space_group": "P-62m", "property": "relaxed structure and formation energy", "method": {"name": "r²SCAN", "program": "our DFT code", "known_error": "On alloys and other crystals with few anions or none in our tests, it missed measured formation enthalpies by 0.05 eV per atom and volumes by 1.5% on average. Its competing phases and elements may have used any of our builds. Put on one zero, their energies agreed within 0.13 meV per atom in nine of ten, but about one magnetic run in fifty ended in another state."}, "notes": ["A learned potential took the relaxation's first steps, and DFT finished it. No distortion of lower symmetry was looked for, except any that an order of spins or orbitals brings, so the crystal may be unstable against one.", "The hull is built from a list of measured and predicted phases of these elements, in the same method. Most of those were relaxed by a learned potential and then loosely by DFT, which in a few left the potential's cell as it was.", "In our tests the cohesive energies of 22 transition metals missed by 0.4 eV per atom on average, and a compound carries its elements' errors in proportion.", "The states at the Fermi level are averaged over about 0.1 eV.", "A label such as Zn1 counts that element's sites, in the structure's order.", "The formation energy is relative to fcc Ag and hcp Zn."], "structure": {"cell": {"a": 4.814, "c": 4.337}, "sites": [["Ag", "1a", 0, 0, 0], ["Zn", "2c", "1/3", "2/3", 0], ["Zn", "3g", 0.3461, 0, 0.5]], "relaxed_in": "r²SCAN", "before_relaxation": {"source": "a calculated one from the Open Quantum Materials Database", "space_group": "P-62m", "cell": {"a": 4.883, "c": 4.393}, "sites": [["Ag", "1a", 0, 0, 0], ["Zn", "2c", "1/3", "2/3", 0], ["Zn", "3g", 0.3445, 0, 0.5]]}}, "values": {"formation_energy_eV_per_atom": -0.031, "energy_above_hull_meV_per_atom": 0, "cohesive_energy_eV_per_atom": 1.74, "band_gap_eV": 0.0, "states_at_fermi_level_per_eV_per_atom": 0.14, "unenhanced_sommerfeld_coefficient_mJ_per_K2_per_mol_of_atoms": 0.33, "density_g_per_cm3": 8.3, "volume_Å3_per_atom": 14.5, "magnetic_order": "none", "dimensions_of_bonding": 3, "is_polar": false, "nearest_neighbours_Å": {"Zn–Zn": 2.68, "Ag–Zn": 2.73}, "neighbours": {"Ag": "12 Zn (6 at 2.73 and 6 at 2.78 Å) [anticuboctahedron]", "Zn1": "9 Zn (6 at 2.68 and 3 at 2.78 Å) and 3 Ag at 2.78 Å [anticuboctahedron]", "Zn2": "10 Zn (4 at 2.68, 4 at 2.73 and 2 at 2.89 Å) and 2 Ag at 2.73 Å [anticuboctahedron]"}, "lowest_mixture_of_other_formulas": [{"formula": "AgZn2", "space_group": "Fd-3m", "share_of_atoms": 0.5, "formation_energy_eV_per_atom": -0.048, "structure_is_by_analogy": true}, {"formula": "Zn", "share_of_atoms": 0.5}], "energy_above_that_mixture_meV_per_atom": -7}, "notes_on_the_results": {"notes": ["An estimate puts this formula's other structure higher. It rests on a stored DFT result in VASP's r²SCAN, shifted by a fit to the scale of our DFT code's r²SCAN. Only the shift depends on a structure that a learned potential relaxed. The nearest is in space group Amm2, and is estimated to lie about 10 meV per atom higher.", "The relaxed crystal is itself among the listed phases, one from OQMD.", "No lower state came from starting with parallel spins."]}, "run_times": {"relaxation_and_ground_state": ["The learned potential PET-MAD, first guess at the structure, which DFT may not use (6 atoms): 10 s on 4 vCPUs (AMD EPYC).", "Our DFT code, r²SCAN single point, 5 runs (6 atoms): from 7 s (8×8×8 k-mesh, light settings) to 13 s (8×8×8 k-mesh, spin-polarised, light settings) on 4 vCPUs, summing to 55 s.", "Our DFT code, r²SCAN relaxation, 2 runs (6 atoms): 11 s (576 k-points, 5 steps) and 12 s (1,200 k-points, 6 steps) on 4 vCPUs.", "Our DFT code, r²SCAN single point with band energies (6 atoms, 576 k-points, bands at 210 k-points): 10 s on 4 vCPUs (AMD EPYC 9R45).", "Together these used 6.5 vCPU-minutes."]}}